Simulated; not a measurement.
{"formula": "Pd2Pt4Sb", "space_group": "P1", "property": "Bader charges", "method": {"name": "r²SCAN, with Bader's analysis of the density", "program": "our DFT code", "known_error": "In our tests on over 100 crystals, our DFT code's and VASP's mean charges of an element differed by 0.01 e in the median, and by about 0.3 e at most, in perchlorates, where our DFT code's match a calculation with all the electrons."}, "notes": ["Sites are numbered by element in the order of the structure's list, and are given only where an element's atoms differ by 0.05 e or more.", "A Bader charge is not an oxidation state: in a salt it's usually smaller, and in an alloy it also counts how the atoms share the space.", "Our own script averages the atoms' charges, and gives any maximum of the density on a bond between two like atoms of a non-metal or metalloid to those atoms.", "Electrons between the atoms, as in an electride, count as an atom's unless the density has a maximum there.", "The values leave out spin–orbit coupling."], "structure": {"cell": {"a": 5.705, "b": 6.208, "c": 7.44, "alpha": 103.37, "beta": 111.91, "gamma": 103.62}, "sites": [["Pd", "1a", 0, 0, 0], ["Pd", "1a", 0.0734, 0.5668, 0.8701], ["Pd", "1a", 0.3507, 0.8439, 0.2925], ["Pd", "1a", 0.8481, 0.8548, 0.2779], ["Pt", "1a", 0.1432, 0.14, 0.7075], ["Pt", "1a", 0.2907, 0.2883, 0.4213], ["Pt", "1a", 0.4945, 0.9947, 0.0006], ["Pt", "1a", 0.5689, 0.5657, 0.8496], ["Pt", "1a", 0.6419, 0.1375, 0.7131], ["Pt", "1a", 0.7356, 0.7174, 0.5784], ["Pt", "1a", 0.7873, 0.2764, 0.4347], ["Pt", "1a", 0.908, 0.4194, 0.1446], ["Sb", "1a", 0.2161, 0.7127, 0.5795], ["Sb", "1a", 0.422, 0.4247, 0.137]], "relaxed_in": "r²SCAN", "starting_structure": "a calculated one from the Alexandria database"}, "values": {"mean_charges_e": {"Pd": 0.0, "Pt": -0.25, "Sb": 0.99}, "charges_of_unlike_sites_e": {"Pd1": 0.04, "Pd2": 0.0, "Pd3": -0.03, "Pd4": 0.01, "Pt1": -0.22, "Pt2": -0.25, "Pt3": -0.28, "Pt4": -0.27, "Pt5": -0.16, "Pt6": -0.3, "Pt7": -0.21, "Pt8": -0.31}, "mean_basin_volumes_Å3": {"Pd": 14.7, "Pt": 16.7, "Sb": 15.1}}, "ground_state": {"method": "r²SCAN", "program": "our DFT code", "energy_above_hull_meV_per_atom": 59, "magnetic_order": "none"}, "run_times": {"this_property": ["Our DFT code, r²SCAN single point with Bader charges (14 atoms, 432 k-points): 95 s on 16 vCPUs (Intel Xeon)."]}}